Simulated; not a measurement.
{"formula": "ZnCr2O4", "space_group": "Fd-3m", "property": "the elastic constants, and the bulk, shear and Young's moduli", "method": {"name": "small strains, starting from the crystal as relaxed in optB88-vdW", "program": "VASP 6.6.1", "run_in": "optB88-vdW", "as_run": ["VASP strained the relaxed crystal, in optB88-vdW."], "in_general": "The cell is strained slightly along each independent direction, its atoms are relaxed, and the elastic constants are read from the stresses, in the ground state's own method and magnetic order. The moduli are Hill's means for a dense polycrystal at 0 K. They say how a perfect crystal gives at first, and nothing of when it yields or breaks. Our DFT code, VASP or ABINIT gives the forces and stresses, and our own scripts fit the constants to them. Outside our DFT code they also relax the atoms, and they correct VASP's stress for its cutoff."}, "notes": ["VASP strained the relaxed crystal, in optB88-vdW."], "values": {"bulk_modulus_in_GPa": 185, "shear_modulus_in_GPa": 65, "Young's_modulus_in_GPa": 174}, "structure": {"origin_choice": 2, "cell": {"a": 8.354}, "sites": [["Zn", "8a", 0.125, 0.125, 0.125], ["Cr", "16d", 0.5, 0.5, 0.5], ["O", "32e", 0.2613, 0.2613, 0.2613]], "relaxed_in": "optB88-vdW", "starting_structure": "a measured one from the Crystallography Open Database"}, "notes_on_the_results": {"notes": ["Elastic constants in GPa (atoms relaxed under strains of about 1%, averaged over magnetic domains): C₁₁ = 256, C₁₂ = 150, C₄₄ = 74.3.", "A polycrystal, by Hill's mean: bulk modulus 185 GPa, shear modulus 64.9 GPa, Young's modulus 174 GPa, Poisson's ratio 0.34."]}, "run_times": {"this_calculation": ["The learned potential PET-OMat, finite-difference Hessian to precondition DFT's relaxation, 5 runs (28 atoms): 12 to 16 s each on 4 vCPUs (AMD EPYC), summing to 72 s.", "VASP, optB88-vdW relaxation in a fixed cell for the elastic constants, 5 runs (28 atoms, 64 k-points, spin-polarised): from 6.6 min (2 steps) to 22 min (4 steps) on 32 vCPUs, summing to 85 min.", "Together these used 45 vCPU-hours."]}}